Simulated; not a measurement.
{"formula": "TbP", "space_group": "Fm-3m", "property": "band gap", "method": {"name": "HSE06, without phonons or spin–orbit coupling", "program": "our DFT code", "known_error": "In our tests HSE06 closed several narrow gaps, of up to 0.3 eV, and an optical one of 0.75 eV. A zero can also be false where the real crystal has a lower symmetry."}, "notes": ["The remaining notes are on the crystal's structure and ground state.", "Tb is calculated as trivalent, with its 4f electrons held in the core, so their moment and levels are left out. Its PAW file is pslibrary's, regenerated with an added f projector that was set by agreement with VASP."], "structure": {"cell": {"a": 5.698}, "sites": [["Tb", "4a", 0, 0, 0], ["P", "4b", 0.5, 0.5, 0.5]], "relaxed_in": "r²SCAN", "starting_structure": "a measured one from the Crystallography Open Database"}, "values": {"band_gap_eV": 0.0}, "ground_state": {"method": "r²SCAN", "program": "our DFT code", "energy_above_hull_meV_per_atom": 0, "band_gap_eV": 0.0, "magnetic_order_without_4f_moments": "none"}, "notes_on_the_results": {"notes": ["The valence and conduction bands overlap, by at least 0.57 eV."]}, "run_times": {"this_property": ["Our DFT code, HSE06 single point with band energies (2 atoms, 7×7×7 k-mesh, bands at 1 k-point): 11 s on 16 vCPUs (AMD EPYC)."]}}